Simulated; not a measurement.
{"formula": "Ba3ZrSn2O9", "space_group": "P-3m1", "property": "large polarons", "method": {"name": "r²SCAN, by Fröhlich's model and Feynman's solution of it, from the band masses, the Born charges and the vibrations at Γ", "program": "dft", "known_error": "In our tests on six simple semiconductors and halides, the electrons' coupling lay within 20% of the value that follows from measurements in five (listed by Devreese, arXiv:cond-mat/0004497) and was half of it in CuCl (whose measured phonon we took from memory), and holes, edges of d or f bands and compounds of Pb, Bi or Po weren't tested."}, "notes": ["Spin–orbit coupling is left out. Where an edge is made of the levels of Sn, other than s levels, it can change that carrier's mass severalfold, and the other values change with the mass.", "Masses are in electron masses, at the polar phonons' energy from each band edge, and α is the Fröhlich coupling. The model leaves out short-range forces, which can trap a carrier whatever its α.", "The remaining notes are on the crystal's structure and ground state.", "The gap in r²SCAN is typically 20 to 30% too narrow, by our tests."], "values": {"electron_frohlich_coupling": 1.7, "electron_polaron_binding_meV": 108, "electron_polaron_mass_m_e": 0.49, "hole_frohlich_coupling": 3.76, "hole_polaron_binding_meV": 247, "hole_polaron_mass_m_e": 4.6, "mean_longitudinal_polar_phonon_meV": 62}, "structure": {"cell": {"a": 5.875, "c": 7.197}, "sites": [["Ba", "1a", 0, 0, 0], ["Ba", "2d", "1/3", "2/3", 0.3302], ["Zr", "1b", 0, 0, 0.5], ["Sn", "2d", "1/3", "2/3", 0.8339], ["O", "3e", 0.5, 0, 0], ["O", "6i", 0.1677, 0.8323, 0.6683]], "relaxed_in": "r²SCAN", "starting_structure": "a calculated one from the Alexandria database"}, "ground_state": {"method": "r²SCAN", "program": "dft", "energy_above_hull_meV_per_atom": 0, "magnetic_order": "none"}, "notes_on_the_results": {"notes": ["ε∞ is 4.28 and ε₀ is 22.0, and 1/ε∞ − 1/ε₀, as a mean over directions, is 0.188. The longitudinal polar modes that screen most lie between 50 and 87 meV.", "Electrons, at Γ: the conductivity mass is 0.35, and α uses ⟨√m⟩² = 0.36. Summed over the polar modes, α is 1.70, and with a mean phonon of 62 meV the length √(ħ/2mω) is 13.1 Å. The polaron is bound by 108 meV, and its mass is 0.49.", "Holes, at A: the conductivity mass is 1.9, and α uses ⟨√m⟩² = 1.8, over 3 bands. Summed over the polar modes, α is 3.76, and with a mean phonon of 62 meV the length √(ħ/2mω) is 5.9 Å. The polaron is bound by 247 meV, and its mass is 4.6. The bands' mixing, which is left out, would make the polaron heavier. By direction and band, the masses run from about 0.80 to 11 or more, so one mass stands for them only roughly. So heavy a carrier, with so short a length, may really be a small polaron, which this model doesn't describe. At 0.76 Å⁻¹ from this edge the band is still within 0.05 eV of it, where even the heaviest fitted mass would put it 0.20 eV away. So the band is flatter along that way than the model takes it to be, or has another valley there, and these carriers' values are rough."]}, "run_times": {"this_property": ["r²SCAN DFPT Γ-point phonons, permittivity and Born charges with their ground state (15 atoms, 4×4×4 k-mesh, further k-points of its own for the field's response): 29 s on 16 vCPUs (AMD EPYC).", "r²SCAN single point with band energies, 2 runs (15 atoms, 4×4×4 k-mesh, bands at 56 k-points): 14 to 17 s each on 4 vCPUs (AMD EPYC).", "Together these used 9.8 vCPU-minutes."]}}